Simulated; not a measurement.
{"material": "amorphous Al₀.₉Hf₀.₁O₁.₅₅ on monolayer MoTe₂", "family": "amorphous insulators on monolayer channels", "design": {"channel": "MoTe2", "host": "Al", "guest": "Hf", "share": 0.1, "nitrogen": 0}, "what": "one cell of amorphous Al₀.₉Hf₀.₁O₁.₅₅", "formula": "Al42Hf5O73", "method": "Quenched from the melt with the learned potential PET-MAD, which also gave the vibrations, and relaxed with its cell in r²SCAN (our DFT code). The gap with vibrations is from one snapshot, so its difference from the gap at rest is noisy. A gap is at Γ. It passes over one filled level for every 20 anions, and up to as many empty ones that are spread over fewer than ten atoms. Our DFT code is version 0.2.0, and VASP is version 6.6.1, in our patched build r10. PET-MAD gives forces in two ways, as the gradient of its energy and by a quicker direct prediction, which needn't agree with it. This cell was quenched with the gradient, and the glasses in the method's own check against measurements with the direct forces. The optical permittivity is from r²SCAN in VASP.", "check_against_measurements": {"summary": "This method failed its check, against 20 barriers for holes by photoemission on MoS₂ and WS₂ of one or more layers. A change of insulator was 1.31 eV off (root mean square), where 0.5 was allowed and predicting no change gives 1.28. The values were 1.0 eV off, and the worst, one each of TiO₂ and ZnO, 2.5 eV. Three changes of channel on silica were 0.95 eV off, against 0.57. Six conduction edges by internal photoemission were from 0.4 eV too low to 1.4 eV too high. These figures are from before hydrogen was tethered to the anions in the melt. The channel's gap, which the barrier for electrons subtracts, is unchecked, as are the density, the permittivity and the bonds.", "properties": {}}, "caveats": ["By our own rule, a cell is partly crystallised if its cations' strongest Bragg peak is over half a perfect crystal's. Glassy ones have 0.15 to 0.4 of it, and some lie between.", "The hybrid's gaps of these glasses can miss those of real films by about 2 eV either way. Silica's is 9.9 eV against a measured 8.9 (Afanas'ev and Stesmans, 2000)."], "quench_ps": 13.8, "partly_crystallised": false, "density_g_cm3": 4.023, "optical_permittivity_zz": 2.971, "gap_ev": {"r2scan": 4.426, "hse06": 5.492, "dielectric_dependent_pbe0": 7.103, "dielectric_dependent_pbe0_with_vibrations": 6.884}, "cations": {"Al": {"anions_around": 4.5, "median_bond_angstrom": 1.804}, "Hf": {"anions_around": 6.6, "median_bond_angstrom": 2.113}}, "largest_force_left_ev_angstrom": 0.032, "structure_from_learned_potential": {"lattice_angstrom": [[10.989, 0.0, 0.0], [0.0, 10.989, 0.0], [0.0, 0.0, 10.989]], "sites_fractional": [["O", 0.6019, 0.8558, 0.2652], ["O", 0.9657, 0.2408, 0.1224], ["O", 0.312, 0.994, 0.6605], ["O", 0.2027, 0.5906, 0.2011], ["O", 0.6717, 0.5136, 0.6376], ["Al", 0.4358, 0.8872, 0.9042], ["Al", 0.6993, 0.4143, 0.5089], ["O", 0.8087, 0.2705, 0.2772], ["O", 0.3077, 0.9505, 0.9797], ["O", 0.1298, 0.8639, 0.8333], ["O", 0.1094, 0.151, 0.6789], ["O", 0.5073, 0.017, 0.1334], ["Al", 0.495, 0.7297, 0.7048], ["O", 0.3763, 0.7958, 0.2159], ["Al", 0.7951, 0.259, 0.1051], ["O", 0.453, 0.1729, 0.6357], ["Al", 0.5586, 0.5088, 0.2598], ["O", 0.4061, 0.427, 0.2484], ["O", 0.1693, 0.098, 0.0731], ["Al", 0.644, 0.7419, 0.3729], ["Al", 0.3296, 0.5086, 0.1267], ["Hf", 0.9682, 0.4676, 0.9169], ["Al", 0.6294, 0.9677, 0.4914], ["Al", 0.814, 0.6095, 0.1824], ["Al", 0.2377, 0.7373, 0.2703], ["O", 0.2647, 0.6951, 0.421], ["O", 0.9683, 0.6752, 0.2497], ["O", 0.3126, 0.0253, 0.2459], ["Al", 0.3336, 0.0697, 0.0915], ["O", 0.4604, 0.7411, 0.557], ["Hf", 0.9345, 0.0811, 0.7414], ["O", 0.7351, 0.9116, 0.9414], ["O", 0.3817, 0.4732, 0.4962], ["Al", 0.0751, 0.1282, 0.5222], ["O", 0.7611, 0.1082, 0.8271], ["Al", 0.3582, 0.0906, 0.5094], ["Hf", 0.7272, 0.7279, 0.9146], ["O", 0.0524, 0.8362, 0.0405], ["O", 0.6383, 0.3102, 0.7526], ["O", 0.3235, 0.6595, 0.0081], ["Al", 0.8315, 0.5539, 0.641], ["Al", 0.6923, 0.2013, 0.3618], ["Al", 0.585, 0.4689, 0.7809], ["Al", 0.0508, 0.5356, 0.2154], ["O", 0.2971, 0.1942, 0.8405], ["Al", 0.889, 0.985, 0.3708], ["O", 0.1128, 0.5981, 0.8883], ["O", 0.8566, 0.4573, 0.5088], ["O", 0.6479, 0.0332, 0.6362], ["O", 0.3619, 0.7917, 0.7885], ["Al", 0.9338, 0.8531, 0.5935], ["O", 0.625, 0.7989, 0.7686], ["Al", 0.2726, 0.4541, 0.6088], ["Al", 0.1382, 0.9637, 0.9673], ["Al", 0.4098, 0.6294, 0.4633], ["O", 0.5943, 0.4189, 0.3896], ["O", 0.131, 0.8582, 0.266], ["O", 0.8934, 0.4826, 0.7632], ["O", 0.2889, 0.4014, 0.7619], ["O", 0.8818, 0.6937, 0.5896], ["Al", 0.0442, 0.7446, 0.9045], ["Al", 0.1542, 0.6762, 0.5387], ["O", 0.4101, 0.2082, 0.0572], ["Al", 0.9096, 0.6785, 0.4226], ["O", 0.9345, 0.8389, 0.4267], ["O", 0.1303, 0.3838, 0.5989], ["O", 0.2011, 0.0476, 0.4597], ["O", 0.2375, 0.6069, 0.6566], ["O", 0.9544, 0.022, 0.5511], ["O", 0.1091, 0.8137, 0.6066], ["Al", 0.691, 0.9628, 0.7844], ["O", 0.3431, 0.2333, 0.44], ["O", 0.4934, 0.5661, 0.1108], ["O", 0.7392, 0.0492, 0.3937], ["Al", 0.1676, 0.2825, 0.7523], ["Al", 0.0583, 0.1936, 0.003], ["O", 0.4678, 0.5814, 0.7611], ["O", 0.5482, 0.2126, 0.2923], ["Al", 0.7795, 0.2673, 0.8179], ["O", 0.8631, 0.9203, 0.2153], ["O", 0.0159, 0.0788, 0.3097], ["O", 0.4947, 0.4061, 0.9109], ["O", 0.0466, 0.5863, 0.4612], ["O", 0.5082, 0.0122, 0.8373], ["Al", 0.6108, 0.1899, 0.6453], ["Al", 0.4428, 0.3325, 0.3758], ["O", 0.6362, 0.3094, 0.0765], ["Al", 0.6063, 0.4595, 0.0268], ["Al", 0.9901, 0.8269, 0.1888], ["Al", 0.5578, 0.1788, 0.1317], ["Al", 0.4555, 0.9408, 0.2732], ["O", 0.0007, 0.251, 0.4526], ["O", 0.6803, 0.2542, 0.5163], ["O", 0.8337, 0.3309, 0.9547], ["Al", 0.1663, 0.0128, 0.3078], ["Al", 0.2307, 0.8649, 0.7069], ["O", 0.6725, 0.5463, 0.9036], ["O", 0.7705, 0.6448, 0.3428], ["Al", 0.4446, 0.7191, 0.0925], ["O", 0.6942, 0.5053, 0.1656], ["O", 0.8893, 0.2482, 0.7065], ["O", 0.853, 0.9115, 0.7237], ["O", 0.5359, 0.8044, 0.0003], ["O", 0.6876, 0.825, 0.4956], ["Al", 0.0166, 0.4122, 0.4786], ["Hf", 0.2962, 0.571, 0.8509], ["O", 0.2777, 0.4279, 0.0003], ["O", 0.5215, 0.6394, 0.3474], ["O", 0.0338, 0.4073, 0.3054], ["Al", 0.3685, 0.3088, 0.9361], ["O", 0.9396, 0.522, 0.0954], ["O", 0.7605, 0.7346, 0.0965], ["Al", 0.9715, 0.2493, 0.2896], ["Al", 0.3923, 0.0927, 0.7589], ["Hf", 0.6982, 0.9293, 0.1187], ["O", 0.0809, 0.3162, 0.8929], ["O", 0.021, 0.0686, 0.9074], ["O", 0.4761, 0.9943, 0.4319], ["O", 0.8978, 0.6914, 0.8828], ["O", 0.7184, 0.111, 0.1176]]}, "structure_after_r2scan": {"lattice_angstrom": [[10.743, 0.116, -0.024], [0.116, 11.052, 0.072], [-0.024, 0.072, 11.104]], "sites_fractional": [["O", 0.6029, 0.8534, 0.2624], ["O", 0.9666, 0.246, 0.1254], ["O", 0.3149, 0.9996, 0.6563], ["O", 0.2076, 0.5895, 0.1994], ["O", 0.6689, 0.5217, 0.6347], ["Al", 0.4333, 0.8802, 0.9013], ["Al", 0.7003, 0.4076, 0.5214], ["O", 0.8076, 0.2678, 0.2801], ["O", 0.3076, 0.9508, 0.9776], ["O", 0.1256, 0.8736, 0.8276], ["O", 0.1128, 0.1463, 0.6786], ["O", 0.5074, 0.0193, 0.1339], ["Al", 0.4947, 0.7308, 0.6987], ["O", 0.3753, 0.7941, 0.2146], ["Al", 0.7923, 0.2622, 0.1099], ["O", 0.4633, 0.1757, 0.6434], ["Al", 0.5619, 0.4999, 0.264], ["O", 0.408, 0.4176, 0.2588], ["O", 0.1664, 0.0999, 0.065], ["Al", 0.6418, 0.7379, 0.3705], ["Al", 0.3288, 0.4908, 0.14], ["Hf", 0.9664, 0.4769, 0.9185], ["Al", 0.6287, 0.9614, 0.4851], ["Al", 0.8148, 0.6146, 0.1828], ["Al", 0.2383, 0.7342, 0.2723], ["O", 0.2645, 0.688, 0.4205], ["O", 0.9731, 0.6778, 0.2476], ["O", 0.3092, 0.0264, 0.2399], ["Al", 0.3327, 0.0706, 0.0859], ["O", 0.4623, 0.7368, 0.5514], ["Hf", 0.9359, 0.0799, 0.738], ["O", 0.7339, 0.9177, 0.936], ["O", 0.3875, 0.4669, 0.5028], ["Al", 0.0787, 0.125, 0.523], ["O", 0.7396, 0.12, 0.7931], ["Al", 0.3604, 0.086, 0.5123], ["Hf", 0.7261, 0.7318, 0.9168], ["O", 0.0536, 0.8378, 0.035], ["O", 0.642, 0.3239, 0.7483], ["O", 0.3238, 0.6821, 0.987], ["Al", 0.8316, 0.5569, 0.6404], ["Al", 0.6927, 0.2034, 0.3711], ["Al", 0.5875, 0.4752, 0.7815], ["Al", 0.0528, 0.5356, 0.2168], ["O", 0.2951, 0.1906, 0.8415], ["Al", 0.8875, 0.9834, 0.3609], ["O", 0.1132, 0.5997, 0.8838], ["O", 0.8592, 0.4531, 0.5173], ["O", 0.6402, 0.0183, 0.6281], ["O", 0.3628, 0.7991, 0.7775], ["Al", 0.9327, 0.8548, 0.5924], ["O", 0.6247, 0.795, 0.7684], ["Al", 0.2776, 0.4483, 0.6165], ["Al", 0.1357, 0.9681, 0.9641], ["Al", 0.4127, 0.6218, 0.4656], ["O", 0.6021, 0.4083, 0.3938], ["O", 0.1297, 0.857, 0.2639], ["O", 0.8816, 0.4838, 0.7689], ["O", 0.29, 0.3961, 0.7697], ["O", 0.8867, 0.6941, 0.5895], ["Al", 0.0476, 0.749, 0.9001], ["Al", 0.1554, 0.673, 0.5409], ["O", 0.4079, 0.2107, 0.0545], ["Al", 0.9116, 0.6829, 0.4227], ["O", 0.9349, 0.8418, 0.4268], ["O", 0.1318, 0.3807, 0.6039], ["O", 0.2028, 0.0412, 0.4572], ["O", 0.2382, 0.6001, 0.6577], ["O", 0.9568, 0.0221, 0.5554], ["O", 0.1121, 0.8126, 0.6049], ["Al", 0.6842, 0.9585, 0.7775], ["O", 0.3399, 0.2313, 0.451], ["O", 0.4793, 0.5617, 0.1141], ["O", 0.7381, 0.0477, 0.3924], ["Al", 0.1606, 0.2812, 0.7518], ["Al", 0.0514, 0.1981, 0.0008], ["O", 0.4671, 0.5854, 0.7586], ["O", 0.5456, 0.2076, 0.2995], ["Al", 0.7834, 0.2784, 0.8169], ["O", 0.8639, 0.9233, 0.21], ["O", 0.0137, 0.0797, 0.3084], ["O", 0.4916, 0.4125, 0.911], ["O", 0.048, 0.5844, 0.4607], ["O", 0.5087, 0.0047, 0.8364], ["Al", 0.6272, 0.1786, 0.661], ["Al", 0.4442, 0.326, 0.3872], ["O", 0.6284, 0.3195, 0.0934], ["Al", 0.6021, 0.4645, 0.0282], ["Al", 0.9902, 0.826, 0.1804], ["Al", 0.5544, 0.1828, 0.138], ["Al", 0.4535, 0.9392, 0.2703], ["O", 0.0068, 0.2504, 0.4524], ["O", 0.6903, 0.2468, 0.5271], ["O", 0.8278, 0.331, 0.9588], ["Al", 0.1652, 0.0089, 0.3078], ["Al", 0.2298, 0.8727, 0.702], ["O", 0.6703, 0.5526, 0.9083], ["O", 0.7747, 0.6433, 0.3415], ["Al", 0.4379, 0.7173, 0.09], ["O", 0.6919, 0.5156, 0.164], ["O", 0.9047, 0.2527, 0.7194], ["O", 0.8523, 0.9107, 0.7243], ["O", 0.5385, 0.803, 0.0044], ["O", 0.6897, 0.8188, 0.4899], ["Al", 0.0202, 0.4104, 0.4795], ["Hf", 0.3005, 0.5689, 0.8545], ["O", 0.2761, 0.4312, 0.0058], ["O", 0.5228, 0.6308, 0.3477], ["O", 0.037, 0.4075, 0.3067], ["Al", 0.3636, 0.3114, 0.9299], ["O", 0.9404, 0.524, 0.0973], ["O", 0.7681, 0.7419, 0.0953], ["Al", 0.9741, 0.2501, 0.2911], ["Al", 0.3946, 0.0938, 0.7582], ["Hf", 0.6945, 0.9332, 0.1127], ["O", 0.0789, 0.3209, 0.8941], ["O", 0.0098, 0.0736, 0.9083], ["O", 0.4724, 0.9889, 0.4276], ["O", 0.9002, 0.6891, 0.886], ["O", 0.7166, 0.1156, 0.1105]]}, "run_times": ["r²SCAN and HSE06 on the channel in our DFT code, 2 runs (3 to 12 atoms): 17 to 235 s each on 16 vCPUs (AMD EPYC, Intel Xeon).", "melt and quench of the film with PET-MAD, 16 runs (175 atoms): 2,437 to 3,177 s each on 4 vCPUs (AMD EPYC).", "relaxation of the sheet on the film with PET-MAD and D3, 16 runs (211 atoms): 517 to 1,259 s each on 4 vCPUs (AMD EPYC).", "r²SCAN+rVV10 relaxation of the stack in our DFT code, 16 runs (211 atoms): 103 to 193 s each on 16 vCPUs (AMD EPYC, Intel Xeon).", "melt, quench and vibrations of the glass with PET-MAD, on its energy's gradient, 6 runs (120 atoms): 5,559 to 5,728 s each on 4 vCPUs (AMD EPYC).", "r²SCAN relaxation of the glass in our DFT code, 6 runs (120 atoms): 136 to 316 s each on 16 vCPUs (AMD EPYC, Intel Xeon).", "levels of the glass in our DFT code, once with HSE06 and twice with dielectric-dependent PBE0, 6 runs (120 atoms): 265 to 451 s each on 16 vCPUs (AMD EPYC, Intel Xeon)."]}